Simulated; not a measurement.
{"formula": "SrCuIrO5", "space_group": "C2/c", "property": "Bader charges", "method": {"name": "r²SCAN+U (U = 3 eV on Cu), with Bader's analysis of the density", "program": "our DFT code", "known_error": "In our tests on over 100 crystals, our DFT code's and VASP's mean charges of an element differed by 0.01 e in the median, and by about 0.3 e at most, in perchlorates, where our DFT code's match a calculation with all the electrons."}, "notes": ["Sites are numbered by element in the order of the structure's list, and are given only where an element's atoms differ by 0.05 e or more.", "A Bader charge is not an oxidation state: in a salt it's usually smaller, and in an alloy it also counts how the atoms share the space.", "Our own script averages the atoms' charges, and gives any maximum of the density on a bond between two like atoms of a non-metal or metalloid to those atoms.", "Electrons between the atoms, as in an electride, count as an atom's unless the density has a maximum there.", "The values leave out spin–orbit coupling.", "The remaining notes are on the crystal's structure and ground state.", "The magnetic orders were compared without spin–orbit coupling, which is strong on Ir, and can change which is lowest.", "r²SCAN+U can choose the wrong magnetic order, or give one to a crystal that really has none."], "caution": "The crystal's structure or ground state is in some doubt; see the notes after the results.", "values": {"mean_charges_e": {"Sr": 1.66, "Cu": 1.18, "Ir": 2.3, "O": -1.03}, "charges_of_unlike_sites_e": {"O1": -0.99, "O2": -1.04, "O3": -1.04}, "mean_basin_volumes_Å3": {"Sr": 16.2, "Cu": 11.2, "Ir": 10.6, "O": 12.7}}, "structure": {"cell": {"a": 6.268, "b": 9.451, "c": 7.223, "beta": 108.06}, "sites": [["Sr", "4e", 0, 0.339, 0.25], ["Cu", "4e", 0, 0.6825, 0.25], ["Ir", "4a", 0, 0, 0], ["O", "4e", 0, 0.0732, 0.25], ["O", "8f", 0.0848, 0.188, 0.5892], ["O", "8f", 0.1894, 0.4486, 0.9444]], "relaxed_in": "r²SCAN+U (U = 3 eV on Cu)", "starting_structure": "a calculated one from the Alexandria database"}, "ground_state": {"method": "r²SCAN+U", "program": "our DFT code", "energy_above_hull_meV_per_atom": 49, "magnetic_order": "antiferromagnetic"}, "notes_on_the_results": {"notes": ["The remaining notes are on the crystal's structure and ground state.", "The crystal comes out as a metal with its U, which suits insulators: a U favours moments, and an order of charges or orbitals that would open a gap can be missed.", "Spin–orbit coupling takes the ground state's density of states at the Fermi level from 0.04 to 0.12 per eV per atom."]}, "run_times": {"this_property": ["Our DFT code, r²SCAN+U single point with Bader charges (32 atoms, 240 k-points, spin-polarised): 2.0 min on 16 vCPUs (AMD EPYC)."]}}